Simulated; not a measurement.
{"step": "CH3N(CH)CH2CN(CH3)CH3* + O* → CH3N(C)CH2CN(CH3)CH3* + OH*", "face": "Ni(111)", "about": "Part of a network of reactions for the thermal atomic layer deposition of Ni on itself. The slab was cut from the crystal at rev-vdW-DF2's lattice (a = 3.497 Å), and is 6.1 Å thick, with its lowest 50% of atoms held. It's a magnet in rev-vdW-DF2, with up to 0.7 μB on an atom, and the learned potentials that proposed its structures take no spin. In rev-vdW-DF2's tests of this slab with Cl, CO and an adatom, a finer k-mesh than the energies' moved an energy of adsorption by up to 0.01 eV (0.8%), a wider cell (where the site was the same) by 0.007 eV (0.4%), and more held layers by 0.01 eV (0.6%), where the percentages are of those energies' mean size. r²SCAN+rVV10 makes the clean slab a stronger magnet than rev-vdW-DF2 does (0.81 μB an atom against 0.65), and can stand apart on it: counted from CH₄ and H₂, it puts a C atom 0.48 eV higher, against at most 0.13 on the pure metals without spin.", "method": "Plane-wave PAW DFT in our DFT code. rev-vdW-DF2 made the structures and vibrations, from starts that learned potentials proposed, and r²SCAN+rVV10, optB88-vdW and RPBE are single points on those structures. optB88-vdW is close kin to rev-vdW-DF2, so their agreement shows little, and RPBE has no dispersion, so it binds large fragments too weakly. A star marks what is adsorbed. Each fragment is alone in its cell on a clean face, where a film that grows is crowded and rough. Energies are electronic, with no zero-point energy unless they say so. The slab is Ni64, with its lowest 32 atoms held, in a cell of 0.85 nm² by 25 Å, with a dipole correction. Its k-mesh is 2×2 shifted for structures and 3×3 shifted for energies, which are extrapolated from a Gaussian smearing of 0.2 eV. Each energy had a search for lower electronic states. rev-vdW-DF2's also tested for a magnet, and the other methods have spin only where it found one. Wavenumbers are with the slab held still, so by the reduced mass the stretch of a bond to one of its atoms is too low, by up to about half where that atom is much the lighter. Reactants and products are each at their lowest found, and apart, from runs that aren't among those timed here. Atoms count as bonded within 1.22 times the sum of their covalent radii plus 0.1 Å, and hollows of different stacking aren't told apart.", "search": "The learned potential PET-MAD began 18 scans and 40 guesses with the bonds half made, and refined the lowest, which it also tried at 24 other places. Another learned potential climbed from 32 copies of the lowest tops. DFT tried 4 of the lowest paths, and a lower one may exist. Moves between sites and conformers are taken to be faster than the step. One calculator jumped between all these structures, which is the likely cause of any warning on its trajectory's energy.", "known_errors": ["Against 15 barriers of small molecules on Ru, Rh, Ir and NiAl, derived from measurements (three are those of functionals that match molecular beams, one of them RPBE), the mean absolute error was 0.41 eV (46% of the mean size) in rev-vdW-DF2, 0.50 (55%) in r²SCAN+rVV10, 0.35 (39%) in optB88-vdW and 0.16 (18%) in RPBE. On average rev-vdW-DF2 put the 7 from the gas 0.56 eV (77%) too low, the 5 splittings on the surface 0.29 eV (31%) too low and the 3 recombinations 0.28 eV (22%) too high. In rev-vdW-DF2, 29 differences between them of over 0.2 eV (0.87 on average) were 58% off, and 86% had the right sign. So rev-vdW-DF2 missed our pass mark (0.2 eV and 25%, with differences under 50% off and 85% right in sign). RPBE met it. Trends between faces are barely tested. No measured case had a halogen, a precursor or a large ligand, or was on Mo or a silicide.", "A random 162 steps were searched again on PET-MAD alone, about three times as hard and from another seed. In rev-vdW-DF2 its top was over 0.1 eV lower (about 14% of a typical barrier) in 24, and that much higher in 11. Only 10 of the lower ones were converged saddles that lead to the products, and those were at most 0.5 eV lower.", "As a test of the program alone, VASP made r²SCAN+rVV10 single points on the same structures for 1099 steps of smaller fragments without spin. Its barriers differed from our DFT code's by a mean 0.004 eV (0.6% of their mean size), and by at most 0.03."], "outcome": "The top is a saddle that was converged on DFT's forces, with a negative curvature along its mode. DFT relaxations from its two sides gave the structures before and after it. Those could stop at 0.05 eV/Å, so either may be a shelf and no true minimum.", "top_above_the_reactants_eV": {"rev-vdW-DF2": 1.1, "r²SCAN+rVV10": 1.12, "optB88-vdW": 1.15, "RPBE": 1.16, "range": "0.06 eV, 5% of their mean size (0.05 eV without RPBE)"}, "reaction_energy_eV": {"rev-vdW-DF2": -0.28, "r²SCAN+rVV10": -0.36, "optB88-vdW": -0.27, "RPBE": -0.39, "range": "0.12 eV, 37% of their mean size (0.09 eV without RPBE)", "signs": "agree"}, "rates": {"about": "By transition-state theory, at kT/h over the highest in free energy of the top and the two sides, with no tunnelling, diffusion or count of equivalent paths. Where two fragments meet, a constant is per site, and is to be multiplied by both coverages. The adsorbate's atoms vibrate harmonically on a rigid slab, with imaginary modes and those under 50 cm⁻¹ raised to that, which understates the entropy of what is loosely bound.", "°C": [200, 300, 400], "forward": {"rev-vdW-DF2_zero_point_change_to_the_top_eV": -0.17, "rev-vdW-DF2_prefactor_over_the_top_at_300_°C_per_s": "2.2e+13", "log10_rate_constant_per_s": {"rev-vdW-DF2": [3.3, 5.1, 6.4], "r²SCAN+rVV10": [3.1, 5.0, 6.3], "optB88-vdW": [2.7, 4.7, 6.0], "RPBE": [2.7, 4.6, 6.0], "range": [0.6, 0.5, 0.4], "range_without_RPBE": [0.6, 0.4, 0.4]}}, "backward": {"rev-vdW-DF2_zero_point_change_to_the_top_eV": -0.15, "rev-vdW-DF2_prefactor_over_the_top_at_300_°C_per_s": "4.1e+12", "log10_rate_constant_per_s": {"rev-vdW-DF2": [-0.5, 1.8, 3.5], "r²SCAN+rVV10": [-1.6, 0.9, 2.7], "optB88-vdW": [-0.9, 1.4, 3.1], "RPBE": [-2.2, 0.4, 2.2], "range": [1.7, 1.4, 1.3], "range_without_RPBE": [1.1, 0.9, 0.8]}}}, "in_rev-vdW-DF2": {"apart": {"CH3N(CH)CH2CN(CH3)CH3*": "C to 2 Ni; N to 1 Ni (×2); C to 3 Ni", "O*": "O to 3 Ni", "CH3N(C)CH2CN(CH3)CH3*": "C to 3 Ni; C to 2 Ni; N to 1 Ni", "OH*": "O to 3 Ni"}, "along_the_path": {"before": {"eV_against_the_top_on_the_structures_mesh": -0.87, "parting_C1–H2_Å": 1.11, "forming_H2–O21_Å": 2.4, "bonded": "C to 3 Ni; N to 1 Ni (×2); C to 2 Ni; O to 3 Ni"}, "top": {"eV_against_the_top_on_the_structures_mesh": 0.0, "parting_C1–H2_Å": 1.38, "forming_H2–O21_Å": 1.31, "bonded": "C to 3 Ni; N to 1 Ni (×2); C to 2 Ni; O to 3 Ni"}, "after": {"eV_against_the_top_on_the_structures_mesh": -0.99, "parting_C1–H2_Å": 2.72, "forming_H2–O21_Å": 0.98, "bonded": "C to 3 Ni; C to 2 Ni; N to 1 Ni; O to 2 Ni"}}, "at_the_top": {"bonds_to_the_slab_Å": {"C1–Ni(s)": [1.89, 1.94, 1.98], "N3–Ni(s)": [2.03], "C11–Ni(s)": [1.9, 1.93], "N12–Ni(s)": [2.04], "O21–Ni(s)": [1.86, 1.9, 2.19]}, "own_bonds_Å": {"C1–H2": 1.38, "C1–N3": 1.41, "N3–C4": 1.48, "N3–C8": 1.49, "C8–C11": 1.53, "C11–N12": 1.48, "N12–C13": 1.48, "N12–C17": 1.48}, "bader_charge_e": -1.27, "bader_charges_e": {"C1": -0.17, "N3": -1.0, "C4": 0.3, "C8": 0.31, "C11": -0.0, "N12": -0.93, "C13": 0.28, "C17": 0.28, "O21": -0.96}, "work_function_eV": {"clean": 5.33, "with_it": 3.59}, "d_band_centre_of_the_bonded_atoms_when_clean_eV": -1.46, "moment_of_the_cell_μB": {"clean": 41.45, "with_it": 39.12}, "largest_move_of_a_slab_atom_Å": 0.13, "wavenumbers_cm-1": "1578i 99 118 124 155 176 186 215 236 252 269 273 285 300 331 351 398 451 455 463 501 520 568 613 793 830 866 892 935 983 990 1020 1070 1080 1095 1120 1137 1184 1200 1228 1301 1325 1366 1385 1392 1408 1409 1421 1424 1427 1431 1440 2878 2880 2887 2902 2927 2956 2958 2985 3006 3012 3016", "structure_Å": "C1 0.00 0.00 1.34; H2 0.70 -1.14 1.69; N3 -1.04 0.61 2.06; C4 -0.71 1.76 2.92; H5 -1.58 2.43 2.99; H6 0.13 2.30 2.47; H7 -0.43 1.41 3.93; C8 -2.16 -0.21 2.59; H9 -2.61 0.35 3.43; H10 -1.74 -1.15 3.00; C11 -3.23 -0.49 1.53; N12 -4.44 -1.14 2.07; C13 -5.34 -0.24 2.85; H14 -6.31 -0.74 2.97; H15 -5.47 0.70 2.30; H16 -4.90 -0.03 3.84; C17 -4.21 -2.37 2.86; H18 -5.16 -2.91 2.96; H19 -3.48 -3.01 2.34; H20 -3.83 -2.12 3.87; O21 1.46 -2.15 1.37; Ni(s) 1.23 0.76 0.13; Ni(s) -1.25 0.83 0.05; Ni(s) -0.12 -1.43 0.04; Ni(s) -3.69 0.74 0.11; Ni(s) -2.53 -1.42 0.02; Ni(s) -4.96 -1.42 0.12; Ni(s) 2.53 -1.41 0.04; Ni(s) 1.22 -3.57 0.13"}}, "run_times": ["a search for a fragment's poses with the learned potential PET-MAD (84 atoms): 1,074 s on 16 vCPUs (Intel Xeon).", "a search for a step's saddles with the learned potential PET-MAD (85 atoms): 2,996 s on 16 vCPUs (Intel Xeon).", "rev-vdW-DF2 search for a saddle and its ends in our DFT code, with the learned potential PET-MAD choosing the steps, 2 runs (85 atoms): 2,009 to 2,290 s each on 16 vCPUs (AMD EPYC, Intel Xeon).", "rev-vdW-DF2 relaxation of a slab in our DFT code (64 atoms): 78 s on 16 vCPUs (AMD EPYC).", "rev-vdW-DF2 single point on a slab in our DFT code, with a search for lower electronic states, 3 runs (64 to 85 atoms): 123 to 611 s each on 16 vCPUs (AMD EPYC, Intel Xeon).", "r²SCAN+rVV10 single point on a slab in our DFT code, with a search for lower electronic states, 2 runs (64 to 85 atoms): 859 to 988 s each on 16 vCPUs (AMD EPYC, Intel Xeon).", "optB88-vdW single point on a slab in our DFT code, with a search for lower electronic states, 2 runs (64 to 85 atoms): 463 to 503 s each on 16 vCPUs (Intel Xeon).", "RPBE single point on a slab in our DFT code, with a search for lower electronic states, 2 runs (64 to 85 atoms): 187 to 295 s each on 16 vCPUs (Intel Xeon).", "searches for saddles and their ends with a learned potential, and not DFT (85 atoms): 21 s on one shared H100.", "rev-vdW-DF2 force constants of an adsorbate by finite differences in our DFT code, 4 runs (85 atoms): 669 to 2,541 s each on 16 vCPUs (AMD EPYC, Intel Xeon)."]}